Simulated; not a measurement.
{"formula": "CaCoRuB2", "space_group": "I-4m2", "property": "orbital make-up of the electronic states", "method": {"name": "r²SCAN, with Löwdin's projections of the states", "program": "our DFT code", "known_error": "In our tests on 61 crystals, our DFT code and VASP agreed within 0.05 eV on a centre and 1 point on a share nine times in ten, but another choice of orbitals often changes a share by 10 to 60% of itself, and typically moves a centre by 0.1 eV, or by 0.3 for an early metal's d and 0.7 for a metal's p."}, "notes": ["Our DFT code projects the states on free atoms' orbitals, made orthogonal by Löwdin's method, and our own script averages over energy, so counts and shares are approximate.", "A shell's centre is the mean energy of the middle 80% of its filled states, over all its element's atoms, and its marks are the means around their 10% and 90% points. Its count includes its share of the bonds, so a formally empty shell has one too.", "Energies are from the Fermi level, and states are counted down to −12 eV, or −17 for B 2p. A shell may have gaps between its marks, so its centre is a mean and needn't be a level. Weight in a distant band can pull a mark far out, and the centre too.", "Densities of states are of both spins, and are converged to about 5%, except beside narrow peaks and in dips. Those at the Fermi level are averaged over about 0.1 eV, so beside a steep edge they take in its tail.", "The rest of the states lies in shells that aren't named, such as most elements' outer s, or in no orbital, as between the atoms. Most metals' empty p shells aren't projected on, so their neighbours' counts and shares take in part of that weight.", "The empty d shell of Ca is projected on for the shares, and not for the counts.", "The d shell of Ca is wide enough to take in part of the neighbours' states, so its weight at the Fermi level can be too high.", "The remaining notes are on the crystal's structure and ground state.", "r²SCAN puts the magnetic metals Cr, Fe and Co too low in energy beside many of their compounds, so one that has been made can seem unstable, most of all where that element is among its competing phases."], "structure": {"cell": {"a": 3.772, "c": 9.863}, "sites": [["Ca", "2a", 0, 0, 0], ["Co", "2c", 0, 0.5, 0.25], ["Ru", "2d", 0, 0.5, 0.75], ["B", "4e", 0, 0, 0.3242]], "relaxed_in": "r²SCAN", "starting_structure": "a calculated one from the Alexandria database"}, "values": {"filled_shells": {"Co 3d": {"electrons_per_atom": 7.9, "centre_eV": -1.82, "lower_mark_eV": -4.0, "upper_mark_eV": -0.5}, "Ru 4d": {"electrons_per_atom": 7.4, "centre_eV": -3.29, "lower_mark_eV": -6.3, "upper_mark_eV": -0.8}, "B 2p": {"electrons_per_atom": 2.5, "centre_eV": -3.39, "lower_mark_eV": -5.4, "upper_mark_eV": -1.6}}, "states_at_the_fermi_level_per_eV_per_atom": 0.53, "mean_states_per_eV_per_atom_in_ranges_from_the_fermi_level": {"−1.5 to 0 eV": 0.83, "−0.3 to 0 eV": 0.54, "0 to 0.3 eV": 0.51, "0 to 1.5 eV": 0.31}, "shares_at_the_fermi_level_percent": {"Co 3d": 35, "Ru 4d": 24, "B 2p": 20, "Ca 3d": 14, "the rest": 8}, "states_at_the_fermi_level_per_eV_per_atom_of_its_element": {"Ca 3d": 0.36, "Co 3d": 0.92, "Ru 4d": 0.64, "B 2p": 0.26}}, "ground_state": {"method": "r²SCAN", "program": "our DFT code", "energy_above_hull_meV_per_atom": 18, "magnetic_order": "none"}, "notes_on_the_results": {"notes": ["Within 1.5 eV of the Fermi level the density of states, per eV and atom and averaged over about 0.1 eV, is highest (1.20) at −1.45 eV. It stays above half of that from −1.63 to −0.38 eV, which reaches beyond those 1.5 eV. Within 1.5 eV of the Fermi level it is lowest (0.065) at +0.60 eV."]}, "run_times": {"this_property": ["Our DFT code, r²SCAN single point with density of states, 2 runs (5 atoms, 10×10×10 k-mesh, 19×19×19 k-mesh for the density of states): 52 to 57 s each on 4 vCPUs (AMD EPYC).", "Of these, the runs added for the analysis of the shells (methods run: r²SCAN) used 3.5 vCPU-minutes.", "Of these, the runs added for the analysis of the Fermi level (methods run: r²SCAN) used 3.8 vCPU-minutes.", "A calculation may also rest on runs that weren't added for it."]}}